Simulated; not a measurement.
{"formula": "Li2CdGeO4", "space_group": "Pmn2_1", "property": "dielectric response", "method": {"name": "r²SCAN perturbation theory, at 0 K", "program": "dft", "known_error": "In our tests against measurements, in r²SCAN, electronic permittivities of main-group and closed-shell compounds were typically 4% too high (65 crystals), and static ones under 20 were 4% off (85, mostly measured at room temperature)."}, "notes": ["The indices and the reflectance, at normal incidence, hold well below the gap and above the vibrations, and the polarisability is by Clausius and Mossotti's relation. A single permittivity is a mean over directions, and the single index and the reflectance follow from the mean electronic permittivity. The principal indices are listed lowest first, and the birefringence is their spread.", "Tensors have x along a and y in the plane of a and b, and a Born tensor is that of the atom at its site's listed position, with a row for each direction of the field. An element's sites are numbered in the structure's order.", "The listed frequencies are harmonic, at Γ and transverse, with each degenerate set given once. Stability away from Γ wasn't calculated.", "The static permittivity is for a cell that keeps its shape, so it leaves out any part from a piezoelectric strain.", "The remaining notes are on the crystal's structure and ground state.", "The gap in r²SCAN is typically 20 to 30% too narrow, by our tests."], "structure": {"cell": {"a": 6.656, "b": 5.436, "c": 5.13}, "sites": [["Li", "4b", 0.25, 0.1705, 0], ["Cd", "2a", 0, 0.6834, 0.0039], ["Ge", "2a", 0, 0.3143, 0.4935], ["O", "2a", 0, 0.2957, 0.1507], ["O", "2a", 0, 0.6315, 0.5733], ["O", "4b", 0.2124, 0.1649, 0.6222]], "relaxed_in": "r²SCAN", "starting_structure": "a measured one from the Crystallography Open Database"}, "values": {"static_permittivity": 7.2, "electronic_permittivity": 3.29, "ionic_permittivity": 3.91, "refractive_index": 1.81, "principal_refractive_indices": [1.77, 1.827, 1.845], "birefringence": 0.075, "reflectance_below_the_gap": 0.084, "electronic_polarisability_Å3_per_formula_unit": 9.6, "static_permittivity_tensor": [[7.28, 0, 0], [0, 6.59, 0], [0, 0, 7.73]], "electronic_permittivity_tensor": [[3.4, 0, 0], [0, 3.13, 0], [0, 0, 3.34]], "born_charges_e": [{"site": "Li", "mean": 1.04, "tensor": [[0.96, -0.03, 0.03], [0, 1.12, -0.05], [-0.05, 0.09, 1.03]]}, {"site": "Cd", "mean": 2.25, "tensor": [[2.46, 0, 0], [0, 1.95, 0.03], [0, -0.21, 2.34]]}, {"site": "Ge", "mean": 2.98, "tensor": [[3.29, 0, 0], [0, 2.63, -0.14], [0, 0.36, 3.03]]}, {"site": "O1", "mean": -1.8, "tensor": [[-1.45, 0, 0], [0, -1.66, 0.14], [0, 0.06, -2.29]]}, {"site": "O2", "mean": -1.81, "tensor": [[-1.46, 0, 0], [0, -1.93, -0.23], [0, -0.36, -2.05]]}, {"site": "O3", "mean": -1.84, "tensor": [[-2.38, 0.21, -0.18], [0.12, -1.61, 0.17], [-0.14, 0.06, -1.55]]}], "infrared_active_frequencies_cm-1": [86, 95, 140, 144, 153, 155, 176, 283, 298, 311, 315, 336, 370, 384, 386, 398, 411, 415, 423, 426, 446, 462, 464, 466, 473, 483, 489, 495, 686, 696, 708, 709, 723, 745, 773], "permittivity_that_each_adds": [0.01, 0.0, 0.24, 0.06, 0.32, 0.38, 0.03, 0.02, 0.03, 0.0, 0.04, 0.03, 0.06, 0.04, 0.06, 0.24, 0.24, 0.32, 0.03, 0.1, 0.25, 0.27, 0.16, 0.34, 0.0, 0.0, 0.13, 0.0, 0.05, 0.06, 0.24, 0.11, 0.02, 0.01, 0.03], "other_optical_frequencies_cm-1": [72, 180, 198, 289, 377, 383, 412, 459, 478, 722], "highest_polar_longitudinal_frequency_cm-1": 802}, "ground_state": {"method": "r²SCAN", "program": "dft", "energy_above_hull_meV_per_atom": 0, "magnetic_order": "none"}, "notes_on_the_results": {"notes": ["Of the 3.91 that the ions add to the mean permittivity, 0.38 comes from the vibration at 155 cm⁻¹ (kinetic energy 46% Cd, 35% Ge and 17% O), 0.34 from that at 466 cm⁻¹ (59% Li and 35% O) and 0.32 from that at 153 cm⁻¹ (43% Cd, 37% O and 14% Ge). The lowest vibration that adds 0.1 or more is at 140 cm⁻¹ (49% Cd, 30% Ge and 19% O), and adds 0.24. The polar vibrations' mean frequency, weighted by what each adds and taken over inverse squares, is 256 cm⁻¹.", "The lowest optical vibration's kinetic energy is 73% Cd, 14% Ge and 13% O, and the highest one's 89% O."]}, "run_times": {"this_property": ["r²SCAN DFPT Γ-point phonons, permittivity and Born charges with their ground state (16 atoms, 54 k-points, further k-points of its own for the field's response): 3.8 min on 4 vCPUs (Intel Xeon Platinum 8124M)."]}}